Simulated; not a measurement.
{"series": "A radical breaks one of a surface atom's bonds (the etchant: Br; the surface: Si(100)-(2×1), with one Br on each dimer atom; the site: 1; the atom's end groups at first: Br; the atom that the radical attacks: the reacting one; the kind of bond: one to the solid; the earlier steps' gas: Br₂)", "what_changes": "the number of earlier steps on that atom, and where an atom has unlike bonds the one that breaks", "about": "These values are gathered from the members' own records, and the series may have further members that aren't given here. A pair of members is compared in the methods that have both. The methods disagree on it if two put it in opposite orders, each by more than any stated margin, and it's otherwise too close to tell if one is within that margin. Signs are counted likewise. A percentage is null where the mean size is within the margin. Agreement between methods doesn't show that they're right.", "quantities": [{"quantity": "the adsorption energy, in eV", "methods_and_checks": ["Plane-wave PAW DFT on slabs in the DFT code, with no zero-point terms. A learned potential proposed the structures, r²SCAN+rVV10 converged them, and any other method is a single point on those. For five abstractions of H from silanes and germane by H or Br atoms in the gas, whose measured activation energies are 0.03 to 0.22 eV, r²SCAN+rVV10 and HSE06-D3(BJ) gave no barrier, and CCSD(T) on r²SCAN+rVV10's paths was 67% too low, so all missed our mark. The highest step of one atom's removal didn't predict the measured activation energies of eight whole etches of Si and SiO₂, and missed our mark. Three of those, all by halogens or their atoms, had a stage for which no path to a stable product was found, and the other five were off by 0.8 eV on average (about 80%). RPBE has no dispersion term, so can put a state that dispersion binds, as it does a large adsorbed molecule, far too high. The methods' agreement is therefore also counted without it. A value “on a cluster” is a hybrid's on the slab, corrected to the named method on a cluster that is cut from it, and so isn't independent of that hybrid's."], "members": [{"member": "0, (*Si)₂(*SiBr)SiBr, bond to *Si (a back bond)", "note": "Its own record lists a doubt.", "r²SCAN+rVV10": -0.37, "HSE06-D3(BJ)": -0.3, "rev-vdW-DF2": -0.46, "RPBE": -0.12, "ωB97M-V on a cluster": -0.25}, {"member": "0, (*Si)₂(*SiBr)SiBr, bond to *SiBr (a dimer bond)", "note": "Its own record lists a doubt.", "r²SCAN+rVV10": -0.37, "HSE06-D3(BJ)": -0.3, "rev-vdW-DF2": -0.46, "RPBE": -0.12, "ωB97M-V on a cluster": -0.25}, {"member": "1, (*Si)₂SiBr₂, bond to *Si (a back bond)", "note": "Its own record lists a doubt. One of its states has partly filled levels, and so no true spin state. One of its site's halogens bridges two atoms. Its layer is crowded, and the value includes that strain or its relief.", "r²SCAN+rVV10": -0.45, "HSE06-D3(BJ)": -0.41, "rev-vdW-DF2": -0.54, "RPBE": -0.17, "ωB97M-V on a cluster": -0.34}], "agreement": {"margin": 0.03, "all methods but RPBE and ωB97M-V on a cluster": {"on_each_member's_sign": {"agree": 3, "disagree": 0}, "on_each_pair's_order": {"agree": 2, "disagree": 0, "too_close_to_tell": 1}}, "all methods": {"on_each_member's_sign": {"agree": 3, "disagree": 0}, "on_each_pair's_order": {"agree": 2, "disagree": 0, "too_close_to_tell": 1}}, "HSE06-D3(BJ) against r²SCAN+rVV10": {"on_each_member's_sign": {"agree": 3, "disagree": 0}, "on_each_pair's_order": {"agree": 2, "disagree": 0, "too_close_to_tell": 1}, "mean_difference": 0.06, "mean_absolute_difference_as_percent_of_the_mean_size": 15.1, "mean_absolute_difference_in_changes_between_members_as_percent_of_their_mean_size": 37.5}, "rev-vdW-DF2 against r²SCAN+rVV10": {"on_each_member's_sign": {"agree": 3, "disagree": 0}, "on_each_pair's_order": {"agree": 2, "disagree": 0, "too_close_to_tell": 1}, "mean_difference": -0.09, "mean_absolute_difference_as_percent_of_the_mean_size": 22.7, "mean_absolute_difference_in_changes_between_members_as_percent_of_their_mean_size": 0.0}, "RPBE against r²SCAN+rVV10": {"on_each_member's_sign": {"agree": 3, "disagree": 0}, "on_each_pair's_order": {"agree": 2, "disagree": 0, "too_close_to_tell": 1}, "mean_difference": 0.26, "mean_absolute_difference_as_percent_of_the_mean_size": 65.5, "mean_absolute_difference_in_changes_between_members_as_percent_of_their_mean_size": 37.5}, "ωB97M-V on a cluster against r²SCAN+rVV10": {"on_each_member's_sign": {"agree": 3, "disagree": 0}, "on_each_pair's_order": {"agree": 2, "disagree": 0, "too_close_to_tell": 1}, "mean_difference": 0.117, "mean_absolute_difference_as_percent_of_the_mean_size": 29.4, "mean_absolute_difference_in_changes_between_members_as_percent_of_their_mean_size": 12.5}}}]}